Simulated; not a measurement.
{"formula": "Ba4InBi8", "space_group": "Pmm2", "property": "orbital make-up of the electronic states", "method": {"name": "r²SCAN+rVV10, with Löwdin's projections of the states", "program": "our DFT code", "known_error": "In our tests on 61 crystals, our DFT code and VASP agreed within 0.05 eV on a centre and 1 point on a share nine times in ten, but another choice of orbitals often changes a share by 10 to 60% of itself, and typically moves a centre by 0.1 eV, or by 0.3 for an early metal's d and 0.7 for a metal's p."}, "notes": ["Our DFT code projects the states on free atoms' orbitals, made orthogonal by Löwdin's method, and our own script averages over energy, so counts and shares are approximate.", "A shell's centre is the mean energy of the middle 80% of its filled states, over all its element's atoms, and its marks are the means around their 10% and 90% points. Its count includes its share of the bonds, so a formally empty shell has one too.", "Energies are from the Fermi level, and states are counted down to −17 eV. A shell may have gaps between its marks, so its centre is a mean and needn't be a level. Weight in a distant band can pull a mark far out, and the centre too.", "Densities of states are of both spins, and are converged to about 5%, except beside narrow peaks and in dips. Those at the Fermi level are averaged over about 0.1 eV, so beside a steep edge they take in its tail.", "The rest of the states lies in shells that aren't named, such as most elements' outer s, or in no orbital, as between the atoms. Most metals' empty p shells aren't projected on, so their neighbours' counts and shares take in part of that weight.", "The empty d shell of Ba is projected on for the shares, and not for the counts.", "The d shell of Ba is wide enough to take in part of the neighbours' states, so its weight at the Fermi level can be too high.", "These states are calculated without spin–orbit coupling, which would split Ba 5p, Bi 6p and In 5p."], "values": {"filled_shells": {"Ba 5p": {"electrons_per_atom": 6.0, "centre_eV": -14.0, "lower_mark_eV": -14.6, "upper_mark_eV": -13.1}, "In 5s": {"electrons_per_atom": 1.4, "centre_eV": -5.32, "lower_mark_eV": -9.4, "upper_mark_eV": -0.9}, "In 5p": {"electrons_per_atom": 2.0, "centre_eV": null, "lower_mark_eV": null, "upper_mark_eV": -1.2}, "Bi 6s": {"electrons_per_atom": 1.9, "centre_eV": -10.68, "lower_mark_eV": -12.1, "upper_mark_eV": -7.6}, "Bi 6p": {"electrons_per_atom": 3.7, "centre_eV": -2.21, "lower_mark_eV": -5.1, "upper_mark_eV": -0.7}}, "states_at_the_fermi_level_per_eV_per_atom": 0.36, "mean_states_per_eV_per_atom_in_ranges_from_the_fermi_level": {"−1.5 to 0 eV": 0.56, "−0.3 to 0 eV": 0.4, "0 to 0.3 eV": 0.34, "0 to 1.5 eV": 0.51}, "shares_at_the_fermi_level_percent": {"Bi 6p": 69, "Ba 5d": 17, "Bi 6s": 4, "In 5p": 3, "In 5s": 2, "the rest": 4}, "states_at_the_fermi_level_per_eV_per_atom_of_its_element": {"Ba 5d": 0.2, "In 5s": 0.1, "In 5p": 0.14, "Bi 6s": 0.026, "Bi 6p": 0.4}}, "structure": {"cell": {"a": 4.729, "b": 5.142, "c": 19.46}, "sites": [["Ba", "1a", 0, 0, 0], ["Ba", "1b", 0, 0.5, 0.4694], ["Ba", "1c", 0.5, 0, 0.1932], ["Ba", "1d", 0.5, 0.5, 0.6906], ["In", "1a", 0, 0, 0.763], ["Bi", "1a", 0, 0, 0.3374], ["Bi", "1a", 0, 0, 0.6081], ["Bi", "1b", 0, 0.5, 0.1536], ["Bi", "1b", 0, 0.5, 0.8557], ["Bi", "1c", 0.5, 0, 0.4978], ["Bi", "1c", 0.5, 0, 0.8577], ["Bi", "1d", 0.5, 0.5, 0.047], ["Bi", "1d", 0.5, 0.5, 0.3248]], "relaxed_in": "r²SCAN+rVV10", "starting_structure": "a calculated one from the Alexandria database"}, "ground_state": {"method": "r²SCAN+rVV10", "program": "our DFT code", "energy_above_hull_meV_per_atom": 62, "magnetic_order": "none"}, "notes_on_the_results": {"notes": ["Part of In 5p lies far down, among the s bands, which pull its lower mark down to −11.8 eV, and can pull its centre too, which comes out at −4.20 eV, so neither is given as a value.", "Within 1.5 eV of the Fermi level the density of states, per eV and atom and averaged over about 0.1 eV, is highest (0.86) at the lower end of that range. Within 1.5 eV of the Fermi level it is lowest (0.34) at +0.05 eV."]}, "run_times": {"this_property": ["Our DFT code, r²SCAN+rVV10 single point with density of states, 2 runs (13 atoms, 168 k-points, 728-point k-mesh for the density of states): 2.2 to 3.3 min each on 16 vCPUs (AMD EPYC).", "Of these, the runs added for the analysis of the shells (methods run: r²SCAN+rVV10) used 53 vCPU-minutes.", "Of these, the runs added for the analysis of the Fermi level (methods run: r²SCAN+rVV10) used 35 vCPU-minutes.", "A calculation may also rest on runs that weren't added for it."]}}